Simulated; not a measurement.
{"film": "Ir", "face": "Ir(100)", "precursor": "Ir(CH2CHCH2)(CO)3", "co_reactants": ["O3", "H2"], "about": "A calculated cycle of thermal atomic layer deposition (ALD), in growth on one face of the film itself, so it says nothing of nucleation on another material. Its values are calculated, and use a measurement only where they say so. The precursor and the process may never have been tried, and volatility wasn't calculated. * marks an adsorbed species, (g) a gas and (s) a solid. Formulas show which atoms are joined, and no multiple bonds.", "caveat": "In rev-vdW-DF2's tests of this slab with Cl, CO and an adatom, a finer k-mesh than the energies' moved an energy of adsorption by up to 0.009 eV (0.5%), a wider cell (where the site was the same) by 0.02 eV (0.9%), and more held layers by 0.06 eV (3.3%), where the percentages are of those energies' mean size. This face is as it was cut. A real clean Ir(100) takes on a denser, nearly hexagonal top layer, which many adsorbates undo, and which wasn't calculated.", "series": ["Thermal ALD on Ir(100) with O3 and then H2, in which the metal's precursor changes", "Thermal ALD on Ir(100) from Ir(CH2CHCH2)(CO)3, in which the co-reactant changes", "Thermal ALD from Ir(CH2CHCH2)(CO)3 and O3 and then H2, in which the film or its face changes"], "conditions": "Ir(CH2CHCH2)(CO)3 at 10 Pa for 2 s, then O3 at 100 Pa for 10 s, then H2 at 100 Pa for 10 s, each followed by 5 s in vacuum.", "method": {"slab": "The slab was cut from the crystal at rev-vdW-DF2's lattice (a = 3.859 Å), and is 7.7 Å thick, with its lowest 60% of atoms held. In rev-vdW-DF2 its surface energy is 22% above that of the lowest face that was tried, (111).", "dft": "Plane-wave PAW DFT in our DFT code. Each adsorbed fragment and each step was calculated alone on a slab about 11 to 14 Å wide. Learned potentials proposed poses and paths, and rev-vdW-DF2 gave the structures and the adsorbates' harmonic vibrations. r²SCAN+rVV10, optB88-vdW and RPBE are single points on those. optB88-vdW is close kin to rev-vdW-DF2, so their agreement shows little. RPBE has no dispersion, and can leave a molecule unbound on those structures, which acts as a false barrier to its landing, so its kinetics means little for bulky precursors.", "network": "The steps were listed by rule: the loss of each ligand, the scissions of small fragments, chosen transfers of H and of ligands, and the ways to volatile products. A step outside that list may be faster. A metal complex or silane that any of our cycles doses is taken only in the pose in which it lands, even where a step makes it on the face. Some have a form that is lower by 0.2 to about 2 eV, so such a step can be far too slow. A larger ligand breaks down only by the one or two routes that a rough search with the learned potential PET-MAD found easiest, and takes H in one order. That choice matters: for one Ru precursor, adding other cycles' carbon fragments cut the growth 7 to 600 times, and the precursor's own deposition thousands of times.", "rates": "Harmonic transition-state theory, on the adsorbates' own modes less a saddle's lowest, with those under 50 cm⁻¹ raised to that, and ideal gases with their full entropy. There's no tunnelling, and equivalent paths count once. Diffusion and a molecule's landing in its adsorbed state are assumed to have no barrier. An atom joins or leaves a solid, with no barrier, as a bare adatom. On a flat face a lone one usually lies well above the solid, so the last ligand may leave more easily at a real step or island. A metal atom can also do so with one of the face's O, as at a kink, and in a further run with one halogen. Either can give etching, which may or may not be real. Where DFT's layers of a compound film's own elements, or of Al or Zn, gather into islands, atoms also pass straight between those and the solids, which can speed etching as well as growth, though a step's values are a lone adatom's. Other atoms first have to leave theirs.", "simulation": "Our own mean-field rate equations, with 15 sites a nm² and nothing fitted to measurements, ran from the clean face for up to 100 cycles. Residues can go on building up for thousands, so even a growth that isn't marked as still changing may later fall, or stop. By-products never return, one with a metal, Si or B but no C or H leaves no faster than its vapour pressure in that functional allows (where it isn't also a reactant, and the calculated solids and 100 Pa of O2 can make it up; RPBE's is often many powers of ten above the others', and can give false etching), and the face keeps its structure. In a cycle, residues stay on top and block the face, and a solid that their chemical potentials favour is only noted. The precursor was also run by itself, on the steps that all its cycles on this face share, and once more with its metal's carbides, nitrides, oxides and phosphides free to grow and one atomic layer of the film within reach. Any carbon of its own can also become graphite, with no barrier, in a third such run, and in no other. In those three its own O, and its N except on a nitride, are crowded as its other fragments are. No other solid has a surface of its own, so the model can miss the growth of an oxide that ends a real window. The cycles ended sooner only where they repeated exactly, or were very slow to integrate. Any others are marked as still changing if their deposit varied by over 5% plus 0.005 atoms a nm² in the last 30, unless they swing. A swing's mean can depend on the time steps. Bare foreign adatoms that are under 1e-20 a site name no solid, unless the face also holds islands of them, or bare carbon chains.", "crowding": "A fragment's binding weakens as in DFT's layers of it, or of one with the same two or more atoms other than H, and steeply beyond the densest, which a small cell can make too sharp for a large ligand. Any other, and NH3, is raised by the layer's spreading pressure times its van der Waals footprint, and if it's volatile by at most its binding. Any attraction in DFT's layers is left out, unless single atoms gather into islands. A gas with a calculated vapour pressure counts as volatile above 1e-4 Pa, a sharp switch that can itself start or stop the growth. Only this cycle's own layers lend their curves, so another cycle on this face may crowd the same fragment differently. A molecule that may lie on top of the layer takes almost no room, so one that evaporates slowly can pile up past a layer. A metal complex's saddle is raised as its reactants are, and any other by the mean of its two sides. There are no hydrogen bonds between unlike species, so NH3 and H2O are hindered too much. In 5678 of our rev-vdW-DF2 calculations of a fragment or a saddle in a layer of another, made after this rule was chosen, the mean rise was 0.52 eV, and 0.80 eV by this rule, whose mean error was 0.50 eV (77% of the rises' mean size). 40% of those layers were of O, CO, Cl or F, and 75% on pure metals. A full layer can jam, since a step's products need their whole size in it, which can give a false lack of growth. Growth can be very sensitive to those sizes: making one residue 7% smaller cut one cycle's a hundredfold, and giving fragments that differ only in H their own sizes, in place of one, moved some onsets by over 200 K, in several functionals alike. The model also assumes that H crowds only H, that bare metal atoms crowd only each other, that a co-reactant's own O, N, halogen, Si, B, Al or Zn species crowd only each other (but for O beside a halide or oxide precursor), and that all the rest crowd each other. In DFT's layers those groups do crowd each other. The assumption stands in for a real layer's defects and for reactions on top of it, so the groups' amounts can add up to more than a real face holds. One further run has a single group. Where a layer was calculated in two cells, and its lone fragment binds more strongly in the wider one than in the narrower, that gain is left out, as is any smaller repulsion."}, "checks_against_measurements": ["This model missed our pass mark against published processes (70% of each outcome right, and temperatures within 50 K, better than guessing their median and 75% in order). So did an earlier version, whose cases guided its changes. It ran at its own doses, on flat faces, and is fitted to no case, but wasn't built blind to any. Growth counted, self-limited or not, at any temperature that the paper tried, unless one foreign solid stayed favoured. The figures are rev-vdW-DF2's. Its new cases are too few for a pass. Of 6 processes that grew the metal, it grew it in 3, but all of those are just old cases with one more dose. In 6 that grew an oxide or a nitride, it grew no metal, but nothing else either. For 7 precursors, its temperatures of decomposition were a mean 219 K from the published ones (42% of the absolute temperature; +162 K with its sign), or 120 K (23%; +40 K) if their carbon can become graphite, against 85 K for guessing their median. Many of the published ones are only upper bounds, and one is disputed. On the old cases, which are no test of the changes, it grew the metal in 19 of the 24 that did (RPBE in 4, and rev-vdW-DF2 in 2 if every adsorbate crowds every other), and wrongly in 3 of the 11 that didn't. It was off by 78 K (16%; +58 K) in 18 lowest reported temperatures of growth, against 47 K for guessing, and by 267 K (50%; +255 K) in 8 of decomposition, or 126 K (24%; +37 K) with graphite, against 86 K. Temperatures outside 50 to 650 °C count as those ends, and without graphite 9 of the 15 precursors didn't decompose below 650 °C. Most of the processes that grew the metal burn the ligands of Ru, Rh or Ir, and none confirms the model's growth from a chloride, or of a silicide or an aluminide.", "The model also missed our pass mark on published processes for Co, Cu, Ni, Pt, W and four nitrides, with no silicide or aluminide among them. They were listed beforehand, but the model was then changed after runs on closely related cycles, and a few weren't calculated. In rev-vdW-DF2 it grew the metal in 13 of 15 that did (7 if every adsorbate crowds every other, and 4 in RPBE), though two of those were only a Cu precursor's own decomposition. The count stayed at 13 until more of nitrogen's steps were added, which made it 14, but that came after these results had been seen, so the gain is no test. It grew the metal in just 2 of 12 more that had been set aside as poorer tests. It grew a conducting nitride in 2 of 10 that did, and only from 450 °C. Of 28 that gave an oxide, another nitride or nothing, it wrongly grew the conductor in 11 (4 with that crowding), and nothing in 14. With O₂ or O₃ as the only co-reactant, all 12 processes of Co, Cu, Ni and W really gave oxides, but it gave the metal in 7. It was off by a mean 122 K (23% of the absolute temperature; +89 K with its sign) in 11 lowest reported temperatures of growth, most of all on the nitrides, against 79 K for guessing their median. In 11 temperatures of decomposition, many only bounds and none on Cu or Ni, it was off by 264 K (51%; +264 K), or 135 K (26%; +84 K) with graphite, against 66 K. Those figures count as 650 °C the 2 that didn't grow below that, and the 7 that didn't decompose (1 with graphite).", "Against the tabulated enthalpies of 26 whole reactions of 12 precursors (halides, carbonyls and RuO₄), for each molecule of precursor, the mean absolute error was 1.57 eV (47% of the mean size) in rev-vdW-DF2, 1.59 (47%) in r²SCAN+rVV10, 1.94 (57%) in optB88-vdW and 1.76 (52%) in RPBE. Every one was too far uphill in every method, so the methods' spread doesn't show this error. VASP repeated three of them in all but RPBE, and was a further 0.05 to 0.36 eV uphill (2% to 13% of the error). In rev-vdW-DF2, 93 differences between them of over 0.3 eV (5.1 on average) were 15% off, and 95% had the right sign. So rev-vdW-DF2 missed our pass mark (0.5 eV and 15%). For 3 that burn two precursors' ligands, the mean absolute error was 5.53 eV (8.9% of the mean size) in rev-vdW-DF2, 4.46 (7.1%) in r²SCAN+rVV10, 5.67 (9.1%) in optB88-vdW and 4.88 (7.8%) in RPBE. So rev-vdW-DF2 missed our pass mark (the same).", "Against 15 barriers of small molecules on Ru, Rh, Ir and NiAl, derived from measurements (three are those of functionals that match molecular beams, one of them RPBE), the mean absolute error was 0.41 eV (46% of the mean size) in rev-vdW-DF2, 0.50 (55%) in r²SCAN+rVV10, 0.35 (39%) in optB88-vdW and 0.16 (18%) in RPBE. On average rev-vdW-DF2 put the 7 from the gas 0.56 eV (77%) too low, the 5 splittings on the surface 0.29 eV (31%) too low and the 3 recombinations 0.28 eV (22%) too high. In rev-vdW-DF2, 29 differences between them of over 0.2 eV (0.87 on average) were 58% off, and 86% had the right sign. So rev-vdW-DF2 missed our pass mark (0.2 eV and 25%, with differences under 50% off and 85% right in sign). RPBE met it. Trends between faces are barely tested. No measured case had a halogen, a precursor or a large ligand, or was on Mo or a silicide.", "Against 9 binding energies of H, O and small molecules on Ru, Rh and Ir, derived from measurements, the mean absolute error was 0.33 eV (29% of the mean size) in rev-vdW-DF2, 0.49 (43%) in r²SCAN+rVV10, 0.33 (29%) in optB88-vdW and 0.29 (25%) in RPBE. In rev-vdW-DF2, all of them were too strong. RPBE's error is mostly that of NH₃ and two alkanes, which it binds too weakly or not at all. In rev-vdW-DF2, 7 differences between them of over 0.2 eV (0.61 on average) were 25% off, and 100% had the right sign. So rev-vdW-DF2 missed our pass mark (0.2 eV and 25%, with differences under 50% off and 85% right in sign). Trends between faces are barely tested. No measured case had a halogen, a precursor or a large ligand, or was on Mo or a compound."], "this_network": {"fragments": 62, "steps": {"with a saddle": 114, "with no saddle on their lowest proposed path": 3, "with an estimated top": 3, "dropped, since a fragment of theirs falls apart by itself": 2, "left out for want of a value": 1}, "layers": 11, "left_out": ["C2H5* → CH3* + CH2*"]}, "how_steps_are_given": "Each functional's list is the reaction energy and the barrier (electronic, in eV), and log10 of the rate constant per second at 200, 300 and 400 °C. All are for the bare face, and count from reactants that lie apart, so crowding changes them. A rate is the constant times each reactant's coverage, and a landing's is for one site at its dose's pressure. The bonds and the prefactor are rev-vdW-DF2's, and the prefactor goes with the electronic barrier at 300 °C. The lists of fastest steps rank only scissions, chosen transfers and desorption, and not additions or most other reverse steps, which may be faster.", "cycle": {"simulation": "rev-vdW-DF2's at 175 °C", "outcome": "self-limited growth", "its last cycle's balance for each Ir atom, to two figures, without traces but with side reactions, which an endless supply of gas can make huge": "Ir(CH2CHCH2)(CO)3(g) + 3.7e+06 O3(g) + 1.7 H2(g) → Ir(s) + 3 CO2(g) + 3 CO(g) + 5.5e+06 O2(g) + 4.2 H2O(g)", "route": "One closed route along that cycle's net flows, for one unit of Ir. Others run beside it, so its net reaction needn't be the balance. On balance this route takes up no H2.", "net": {"reaction": "Ir(CH2CHCH2)(CO)3(g) + 17/2 O3(g) → Ir(s) + 3 CO2(g) + 3 CO(g) + 17/2 O2(g) + 5/2 H2O(g)", "electronic energy, and free energy at 200, 300 and 400 °C with each gas at 1 bar, in eV": {"rev-vdW-DF2": [-27.27, -32.3, -33.36, -34.38], "r²SCAN+rVV10": [-31.17, -36.2, -37.25, -38.28], "optB88-vdW": [-27.74, -32.77, -33.82, -34.85], "RPBE": [-28.36, -33.39, -34.45, -35.47]}, "agreement": "The functionals agree on the sign at 300 °C, where they differ by up to 3.89 eV, or 11% of its mean size.", "by_other_methods": {"about": "Enthalpy at 298 K, partly from measurement. The gases and the solid's free atoms are in each method, in Gaussians, with rev-vdW-DF2's vibrations. The atoms condense by their elements' measured enthalpies of sublimation (CRC Handbook, 2000), and a compound forms from its elements in rev-vdW-DF2. It has no spin–orbit coupling, whose lowering of a heavy atom would put deposition further downhill. No rate or simulation uses it. Against the tabulated enthalpies of 12 reductions of gaseous halides and oxides by H₂, the mean absolute error was 0.46 eV (20% of the mean size) in ωB97M-V, 0.55 (23%) in ωB97M(2) and 0.35 (15%) in CCSD(T). So ωB97M-V missed our pass mark (0.5 eV and 15%). On the 26 reactions by which the slabs' methods were checked, the mean absolute error was 0.72 eV (21% of the mean size) in ωB97M-V, 0.85 (25%) in ωB97M(2) and 0.32 (9.4%) in CCSD(T). On the 3 that burn ligands, the mean absolute error was 1.68 eV (2.7% of the mean size) in ωB97M-V, 1.68 (2.7%) in ωB97M(2) and 0.32 (2.1%) in CCSD(T) (on the 1 that gave a value). No scored case had Rh or Ir.", "enthalpy_at_25_°C_eV": {"CCSD(T)": -31.13, "ωB97M-V": -33.85, "ωB97M(2)": -32.71}}}, "doses": [{"dose": "Ir(CH2CHCH2)(CO)3", "sum": "Ir(CH2CHCH2)(CO)3(g) → Ir(s) + CHCHCH* + 3 CO(g) + H2(g)", "steps": [{"step": "Ir(CH2CHCH2)(CO)3(g) → Ir(CH2CHCH2)(CO)3*", "rev-vdW-DF2": [-5.11, 0.0, 3.7, 3.6, 3.6], "r²SCAN+rVV10": [-5.78, 0.0, 3.7, 3.6, 3.6], "optB88-vdW": [-5.0, 0.0, 3.7, 3.6, 3.6], "RPBE": [-2.99, 0.0, 3.7, 3.6, 3.6]}, {"step": "Ir(CH2CHCH2)(CO)3* → Ir(CH2CHCH)(CO)3* + H*", "rev-vdW-DF2": [-0.47, 0.5, 9.5, 10.1, 10.5], "r²SCAN+rVV10": [-0.56, 0.44, 10.2, 10.7, 11.0], "optB88-vdW": [-0.38, 0.66, 7.9, 8.8, 9.4], "RPBE": [-0.38, 0.63, 8.1, 9.0, 9.6], "bonds_at_the_saddle": "C–H 1.45 Å", "log10_prefactor": 14.5}, {"step": "Ir(CH2CHCH)(CO)3* → Ir(CO)3* + CH2CHCH*", "rev-vdW-DF2": [-0.39, 0.14, 11.3, 11.6, 11.7], "r²SCAN+rVV10": [-0.52, 0.13, 11.4, 11.6, 11.8], "optB88-vdW": [-0.35, 0.13, 11.3, 11.6, 11.8], "RPBE": [-0.43, 0.12, 11.5, 11.8, 11.9], "bonds_at_the_saddle": "Ir–C 2.59 Å", "log10_prefactor": 12.8}, {"step": "Ir(CO)3* → Ir(CO)2* + CO*", "rev-vdW-DF2": [-0.24, 0.15, 11.9, 12.1, 12.4], "r²SCAN+rVV10": [-0.27, 0.14, 11.9, 12.2, 12.4], "optB88-vdW": [-0.3, 0.1, 12.4, 12.6, 12.7], "RPBE": [-0.46, 0.02, 13.0, 13.1, 13.1], "bonds_at_the_saddle": "Ir–C 2.49 Å", "log10_prefactor": 13.5}, {"step": "Ir(CO)2* → Ir(CO)* + CO*", "note": "Its top is the highest of several saddles.", "rev-vdW-DF2": [-0.19, 0.08, 11.7, 11.9, 11.9], "r²SCAN+rVV10": [-0.24, 0.09, 11.7, 11.8, 11.9], "optB88-vdW": [-0.21, 0.1, 11.6, 11.7, 11.8], "RPBE": [-0.19, 0.19, 10.6, 11.0, 11.2], "bonds_at_the_saddle": "Ir–C 2.16 Å", "log10_prefactor": 12.6}, {"step": "CH2CHCH* → CHCHCH* + H*", "rev-vdW-DF2": [-0.57, 0.08, 12.8, 12.9, 12.9], "r²SCAN+rVV10": [-0.63, 0.07, 13.0, 13.0, 13.0], "optB88-vdW": [-0.56, 0.1, 12.6, 12.7, 12.7], "RPBE": [-0.53, 0.1, 12.6, 12.7, 12.8], "bonds_at_the_saddle": "C–H 1.47 Å", "log10_prefactor": 13.6}, {"step": "Ir(CO)* → Ir* + CO*", "rev-vdW-DF2": [-0.05, 0.49, 7.5, 8.4, 9.0], "r²SCAN+rVV10": [-0.08, 0.48, 7.6, 8.4, 9.0], "optB88-vdW": [-0.08, 0.49, 7.5, 8.3, 9.0], "RPBE": [0.03, 0.63, 6.0, 7.1, 7.9], "bonds_at_the_saddle": "Ir–C 2.40 Å", "log10_prefactor": 12.6}, {"step": "CO* → CO(g)", "times": "3", "rev-vdW-DF2": [2.24, 2.24, -7.5, -3.5, -0.7], "r²SCAN+rVV10": [2.48, 2.48, -10.0, -5.6, -2.5], "optB88-vdW": [2.2, 2.2, -7.1, -3.2, -0.4], "RPBE": [1.87, 1.87, -3.6, -0.3, 2.0], "log10_prefactor": 16.2}, {"step": "2 H* → H2*, with no saddle by assumption", "note": "Many starts of H2* fell apart as they relaxed on the learned potential PET-MAD, so the simulation lets it split and rejoin with no saddle, beside any path that has one. DFT didn't test that.", "reaction_energy_eV": {"rev-vdW-DF2": 1.24, "r²SCAN+rVV10": 1.51, "optB88-vdW": 1.13, "RPBE": 1.04}}, {"step": "H2* → H2(g)", "rev-vdW-DF2": [0.05, 0.05, 11.7, 11.6, 11.6], "r²SCAN+rVV10": [0.07, 0.07, 11.5, 11.5, 11.4], "optB88-vdW": [0.06, 0.06, 11.5, 11.5, 11.5], "RPBE": [-0.03, 0.0, 12.6, 12.3, 12.2], "log10_prefactor": 12.1}, {"step": "Ir* → Ir(s)", "reaction_energy_eV": {"rev-vdW-DF2": -0.85, "r²SCAN+rVV10": -0.91, "optB88-vdW": -0.74, "RPBE": -0.7}}]}, {"dose": "O3", "sum": "CHCHCH* + 17/2 O3(g) → 3 CO2(g) + 17/2 O2(g) + 3/2 H2O(g) + O*", "steps": [{"step": "CHCHCH* → C2H2* + CH*", "rev-vdW-DF2": [-0.63, 0.96, 3.3, 5.0, 6.2], "r²SCAN+rVV10": [-0.71, 0.93, 3.6, 5.2, 6.4], "optB88-vdW": [-0.52, 1.0, 2.8, 4.6, 5.9], "RPBE": [-0.61, 0.99, 3.0, 4.8, 6.0], "bonds_at_the_saddle": "C–C 2.02 Å", "log10_prefactor": 13.4}, {"step": "O3(g) → O2* + O*", "times": "17/2", "note": "No minimum was found for O3*, whose pieces stand for it.", "rev-vdW-DF2": [-5.43, 0.0, 5.1, 5.0, 5.0], "r²SCAN+rVV10": [-5.93, 0.0, 5.1, 5.0, 5.0], "optB88-vdW": [-5.52, 0.0, 5.1, 5.0, 5.0], "RPBE": [-4.49, 0.0, 5.1, 5.0, 5.0]}, {"step": "O2* → O2(g)", "times": "17/2", "rev-vdW-DF2": [2.0, 2.0, -4.0, -0.4, 2.1], "r²SCAN+rVV10": [1.94, 1.94, -3.5, 0.0, 2.5], "optB88-vdW": [2.02, 2.02, -4.3, -0.6, 1.9], "RPBE": [1.32, 1.32, 3.2, 5.5, 7.1], "log10_prefactor": 17.1}, {"step": "C2H2* + O* → CHCHO*", "rev-vdW-DF2": [0.42, 1.32, -1.3, 1.1, 2.9], "r²SCAN+rVV10": [0.38, 1.36, -1.8, 0.8, 2.6], "optB88-vdW": [0.41, 1.33, -1.4, 1.1, 2.8], "RPBE": [0.44, 1.35, -1.7, 0.8, 2.6], "bonds_at_the_saddle": "C–O 1.91 Å", "log10_prefactor": 12.7}, {"step": "CHCHO* → CHCO* + H*", "rev-vdW-DF2": [-0.21, 0.59, 7.4, 8.4, 9.1], "r²SCAN+rVV10": [-0.15, 0.69, 6.3, 7.5, 8.3], "optB88-vdW": [-0.16, 0.63, 7.0, 8.1, 8.8], "RPBE": [-0.39, 0.5, 8.4, 9.2, 9.8], "bonds_at_the_saddle": "C–H 1.14 Å", "log10_prefactor": 13.6}, {"step": "CHCO* + O* → CHC(O)O*", "note": "Its lowest proposed path had no saddle. Any further barrier is the height of a pose on that path over the lowest one.", "rev-vdW-DF2": [-0.08, 0.49, 8.3, 9.3, 10.1], "r²SCAN+rVV10": [-0.13, 0.49, 8.3, 9.3, 10.1], "optB88-vdW": [-0.1, 0.43, 8.9, 9.8, 10.5], "RPBE": [-0.11, 0.45, 8.7, 9.7, 10.4], "log10_prefactor": 13.6}, {"step": "CHC(O)O* + O* → CC(O)O* + OH*", "rev-vdW-DF2": [0.2, 0.73, 6.4, 7.6, 8.4], "r²SCAN+rVV10": [0.21, 0.77, 6.0, 7.2, 8.0], "optB88-vdW": [0.29, 0.79, 5.8, 7.0, 7.9], "RPBE": [0.06, 0.81, 5.5, 6.8, 7.7], "bonds_at_the_saddle": "C–H 1.38 Å, H–O 1.26 Å", "log10_prefactor": 14.0}, {"step": "CC(O)O* → CO2* + C*", "rev-vdW-DF2": [-0.49, 0.61, 7.7, 8.8, 9.6], "r²SCAN+rVV10": [-0.72, 0.63, 7.5, 8.6, 9.4], "optB88-vdW": [-0.42, 0.59, 7.9, 8.9, 9.7], "RPBE": [-0.15, 0.55, 8.3, 9.3, 10.0], "bonds_at_the_saddle": "C–C 2.05 Å", "log10_prefactor": 14.1}, {"step": "CO2* → CO2(g)", "times": "3", "rev-vdW-DF2": [0.3, 0.3, 13.0, 13.1, 13.1], "r²SCAN+rVV10": [0.59, 0.59, 10.5, 11.6, 12.3], "optB88-vdW": [0.24, 0.24, 13.0, 13.1, 13.1], "RPBE": [-0.64, 0.0, 13.0, 13.1, 13.1], "log10_prefactor": 15.7}, {"step": "CH* + O* → HCO*", "rev-vdW-DF2": [0.26, 0.91, 2.9, 4.6, 5.8], "r²SCAN+rVV10": [0.32, 1.0, 1.9, 3.8, 5.1], "optB88-vdW": [0.23, 0.84, 3.7, 5.2, 6.3], "RPBE": [0.28, 0.93, 2.7, 4.4, 5.7], "bonds_at_the_saddle": "C–O 1.99 Å", "log10_prefactor": 12.6}, {"step": "HCO* → CO* + H*", "rev-vdW-DF2": [-0.87, 0.71, 7.1, 8.4, 9.3], "r²SCAN+rVV10": [-0.95, 0.84, 5.7, 7.2, 8.3], "optB88-vdW": [-0.91, 0.65, 7.7, 8.9, 9.7], "RPBE": [-1.19, 0.41, 10.3, 11.0, 11.5], "bonds_at_the_saddle": "C–H 1.17 Å", "log10_prefactor": 14.6}, {"step": "2 OH* → H2O* + O*", "times": "3/2", "rev-vdW-DF2": [0.47, 0.47, 9.8, 10.8, 11.4], "r²SCAN+rVV10": [0.59, 0.59, 8.5, 9.7, 10.6], "optB88-vdW": [0.47, 0.47, 9.8, 10.8, 11.3], "RPBE": [0.35, 0.35, 10.9, 11.2, 11.5], "bonds_at_the_saddle": "O–H 1.22 Å, H–O 1.22 Å", "log10_prefactor": 14.9}, {"step": "H2O* → H2O(g)", "times": "3/2", "rev-vdW-DF2": [0.56, 0.56, 9.5, 10.3, 10.9], "r²SCAN+rVV10": [0.72, 0.72, 7.8, 9.0, 9.7], "optB88-vdW": [0.56, 0.56, 9.5, 10.3, 10.9], "RPBE": [0.14, 0.14, 13.0, 13.1, 13.1], "log10_prefactor": 15.3}, {"step": "C* + O* → CO*", "rev-vdW-DF2": [-0.7, 1.42, -2.4, 0.2, 2.1], "r²SCAN+rVV10": [-0.64, 1.54, -3.7, -0.9, 1.2], "optB88-vdW": [-0.81, 1.34, -1.6, 0.9, 2.7], "RPBE": [-1.04, 1.44, -2.6, 0.1, 2.0], "bonds_at_the_saddle": "C–O 2.00 Å", "log10_prefactor": 12.7}, {"step": "CO* + O* → CO2*", "times": "2", "rev-vdW-DF2": [0.86, 0.95, 2.3, 4.0, 5.2], "r²SCAN+rVV10": [0.84, 1.04, 1.4, 3.3, 4.6], "optB88-vdW": [0.95, 1.0, 1.4, 3.2, 4.5], "RPBE": [1.14, 1.14, -0.6, 1.6, 3.1], "bonds_at_the_saddle": "C–O 1.71 Å", "log10_prefactor": 12.4}, {"step": "H* + O* → OH*", "times": "2", "rev-vdW-DF2": [-0.02, 0.82, 5.0, 6.5, 7.5], "r²SCAN+rVV10": [-0.02, 0.93, 3.8, 5.5, 6.7], "optB88-vdW": [-0.04, 0.86, 4.6, 6.1, 7.2], "RPBE": [-0.07, 0.84, 4.8, 6.2, 7.3], "bonds_at_the_saddle": "O–H 1.40 Å", "log10_prefactor": 13.6}]}, {"dose": "H2", "sum": "H2(g) + O* → H2O(g)", "steps": [{"step": "H2(g) → H2*", "rev-vdW-DF2": [-0.05, 0.0, 5.8, 5.7, 5.7], "r²SCAN+rVV10": [-0.07, 0.0, 5.8, 5.7, 5.7], "optB88-vdW": [-0.06, 0.0, 5.8, 5.7, 5.7], "RPBE": [0.03, 0.03, 5.8, 5.7, 5.7]}, {"step": "H2* → 2 H*, with no saddle by assumption", "note": "Many starts of H2* fell apart as they relaxed on the learned potential PET-MAD, so the simulation lets it split and rejoin with no saddle, beside any path that has one. DFT didn't test that.", "reaction_energy_eV": {"rev-vdW-DF2": -1.24, "r²SCAN+rVV10": -1.51, "optB88-vdW": -1.13, "RPBE": -1.04}}, {"step": "H* + O* → OH*", "times": "2", "values": "as above"}, {"step": "2 OH* → H2O* + O*", "values": "as above"}, {"step": "H2O* → H2O(g)", "values": "as above"}]}]}, "competing_reactions": {"fastest_steps_of_each_reactant_and_ligand": {"Ir(CH2CHCH2)(CO)3*": [{"step": "Ir(CH2CHCH2)(CO)3* → Ir(CH2CHCH2)(CO)* + 2 CO*, with no saddle by assumption", "note": "Many starts of Ir(CH2CHCH2)(CO)3* fell apart as they relaxed on the learned potential PET-MAD, so the simulation lets it split and rejoin with no saddle, beside any path that has one. DFT didn't test that.", "reaction_energy_eV": {"rev-vdW-DF2": -0.91, "r²SCAN+rVV10": -1.05, "optB88-vdW": -0.92, "RPBE": -1.1}}, {"step": "Ir(CH2CHCH2)(CO)3* → Ir(CH2CHCH2)(CO)2* + CO*", "rev-vdW-DF2": [-0.4, 0.08, 12.3, 12.4, 12.5], "r²SCAN+rVV10": [-0.45, 0.06, 12.5, 12.6, 12.7], "optB88-vdW": [-0.43, 0.07, 12.4, 12.5, 12.6], "RPBE": [-0.59, 0.04, 12.7, 12.7, 12.8], "bonds_at_the_saddle": "Ir–C 2.50 Å", "log10_prefactor": 13.1}, {"step": "Ir(CH2CHCH2)(CO)3* → Ir(CH2CHCH)(CO)3* + H*", "values": "as above"}, {"step": "Ir(CH2CHCH2)(CO)3* → Ir(CH2CHCH2)(CO)3(g)", "rev-vdW-DF2": [5.11, 5.11, -34.2, -24.8, -18.2], "r²SCAN+rVV10": [5.78, 5.78, -41.3, -30.7, -23.2], "optB88-vdW": [5.0, 5.0, -33.0, -23.8, -17.4], "RPBE": [2.99, 2.99, -11.7, -6.2, -2.4], "log10_prefactor": 20.1}], "H2*": [{"step": "H2* → 2 H*, with no saddle by assumption", "values": "as above"}, {"step": "H2* → H2(g)", "values": "as above"}], "CH2CHCH2*": [{"step": "CH2CHCH2* → CH2CHCH* + H*", "rev-vdW-DF2": [-0.36, 0.31, 10.9, 11.3, 11.6], "r²SCAN+rVV10": [-0.56, 0.23, 11.8, 12.0, 12.2], "optB88-vdW": [-0.23, 0.39, 10.0, 10.6, 11.0], "RPBE": [-0.2, 0.38, 10.1, 10.7, 11.0], "bonds_at_the_saddle": "C–H 1.51 Å", "log10_prefactor": 14.0}, {"step": "CH2CHCH2* + O* → CH2CHCH* + OH*", "rev-vdW-DF2": [-0.39, 0.89, 4.8, 6.1, 7.1], "r²SCAN+rVV10": [-0.58, 0.93, 4.3, 5.7, 6.8], "optB88-vdW": [-0.27, 0.96, 4.0, 5.5, 6.6], "RPBE": [-0.28, 0.98, 3.7, 5.3, 6.4], "bonds_at_the_saddle": "C–H 1.40 Å, H–O 1.22 Å", "log10_prefactor": 14.0}], "CO*": [{"step": "CO* → CO(g)", "values": "as above"}, {"step": "CO* → C* + O*", "rev-vdW-DF2": [0.7, 2.12, -10.3, -6.5, -3.8], "r²SCAN+rVV10": [0.64, 2.19, -11.0, -7.1, -4.3], "optB88-vdW": [0.81, 2.15, -10.7, -6.8, -4.0], "RPBE": [1.04, 2.48, -14.2, -9.7, -6.5], "bonds_at_the_saddle": "C–O 2.00 Å", "log10_prefactor": 12.1}]}, "the_precursor_alone": {"about": "One dose and purge of the precursor on the clean face at 400 °C, in rev-vdW-DF2's simulation.", "gases_given_off_less_taken_up_per_nm2": {"CO(g)": 230, "C2H2(g)": 110, "H2(g)": 80, "Ir(CH2CHCH2)(CO)3(g)": -76}, "left_on_each_nm2": {"C*": 3.4, "CHC*": 1.9, "C2*": 1.5}, "doubt": "For its gases to leave at 400 °C, the model's crowding has to weaken their binding: C2H2's by at least 1.2 eV. On a real face they may stay, or react in another way.", "one_of_its_routes": "Ir(CH2CHCH2)(CO)3(g) → Ir(s) + 3/2 C2H2(g) + 3 CO(g) + H2(g)", "steps": [{"step": "Ir(CH2CHCH2)(CO)3(g) → Ir(CH2CHCH2)(CO)3*", "values": "as above"}, {"step": "Ir(CH2CHCH2)(CO)3* → Ir(CH2CHCH)(CO)3* + H*", "values": "as above"}, {"step": "Ir(CH2CHCH)(CO)3* → Ir(CO)3* + CH2CHCH*", "values": "as above"}, {"step": "Ir(CO)3* → Ir(CO)2* + CO*", "values": "as above"}, {"step": "Ir(CO)2* → Ir(CO)* + CO*", "values": "as above"}, {"step": "CH2CHCH* → CHCHCH* + H*", "values": "as above"}, {"step": "CHCHCH* → C2H2* + CH*", "values": "as above"}, {"step": "Ir(CO)* → Ir* + CO*", "values": "as above"}, {"step": "CO* → CO(g)", "times": "3", "values": "as above"}, {"step": "CH* → C* + H*", "times": "1/2", "rev-vdW-DF2": [0.09, 1.03, 3.5, 5.2, 6.5], "r²SCAN+rVV10": [0.01, 1.06, 3.3, 5.0, 6.3], "optB88-vdW": [0.13, 1.09, 2.9, 4.8, 6.1], "RPBE": [0.14, 1.08, 3.0, 4.8, 6.1], "bonds_at_the_saddle": "C–H 1.46 Å", "log10_prefactor": 14.3}, {"step": "CH* + C* → CHC*", "times": "1/2", "rev-vdW-DF2": [0.58, 1.93, -7.6, -4.0, -1.4], "r²SCAN+rVV10": [0.71, 2.06, -8.9, -5.1, -2.4], "optB88-vdW": [0.47, 1.88, -7.0, -3.5, -1.0], "RPBE": [0.56, 1.91, -7.3, -3.8, -1.3], "bonds_at_the_saddle": "C–C 1.95 Å", "log10_prefactor": 13.0}, {"step": "CHC* + H* → C2H2*", "times": "1/2", "rev-vdW-DF2": [-0.21, 0.73, 5.1, 6.5, 7.4], "r²SCAN+rVV10": [-0.11, 0.81, 4.2, 5.8, 6.8], "optB88-vdW": [-0.27, 0.73, 5.1, 6.5, 7.4], "RPBE": [-0.26, 0.72, 5.2, 6.6, 7.5], "bonds_at_the_saddle": "C–H 1.47 Å", "log10_prefactor": 12.9}, {"step": "C2H2* → C2H2(g)", "times": "3/2", "rev-vdW-DF2": [3.71, 3.71, -21.8, -15.0, -10.3], "r²SCAN+rVV10": [4.03, 4.03, -25.2, -17.8, -12.7], "optB88-vdW": [3.55, 3.55, -20.1, -13.6, -9.0], "RPBE": [2.96, 2.96, -13.8, -8.4, -4.6], "log10_prefactor": 17.6}, {"step": "2 H* → H2*, with no saddle by assumption", "values": "as above"}, {"step": "H2* → H2(g)", "values": "as above"}, {"step": "Ir* → Ir(s)", "values": "as above"}]}, "by_thermodynamics": {"about": "Each reactant's most favourable overall reaction by itself or with the film, whatever its rate, among the calculated solids and this network's gases, by rev-vdW-DF2's free energy at 300 °C.", "Ir(CH2CHCH2)(CO)3": {"reaction": "Ir(CH2CHCH2)(CO)3(g) → Ir(s) + 13/4 C(s) + 3/2 CO2(g) + 5/4 CH4(g)", "electronic energy, and free energy at 200, 300 and 400 °C with each gas at 1 bar, in eV": {"rev-vdW-DF2": [-3.53, -4.22, -4.36, -4.49], "r²SCAN+rVV10": [-3.64, -4.33, -4.47, -4.6], "optB88-vdW": [-3.45, -4.14, -4.28, -4.41], "RPBE": [-2.73, -3.43, -3.56, -3.69]}, "agreement": "The functionals agree on the sign at 300 °C, where they differ by up to 0.91 eV, or 22% of its mean size."}, "O3": {"reaction": "3/2 Ir(s) + O3(g) → 3/2 IrO2(s)", "electronic energy, and free energy at 200, 300 and 400 °C with each gas at 1 bar, in eV": {"rev-vdW-DF2": [-5.52, -4.38, -4.16, -3.93], "r²SCAN+rVV10": [-6.27, -5.12, -4.9, -4.68], "optB88-vdW": [-5.96, -4.81, -4.59, -4.37], "RPBE": [-4.19, -3.04, -2.82, -2.6]}, "agreement": "The functionals agree on the sign at 300 °C, where they differ by up to 2.08 eV, or 51% of its mean size."}, "H2": "none"}, "decomposition_in_the_gas": {"method": "Single points in Gaussian bases in our DFT code, on PBE0-D3(BJ) structures, for the single steps that a search with the learned potential OrbMol-v2 found likeliest. Saddles have transition-state theory's rates, and bonds that break without one a ceiling, from rejoining at every collision. The rates are for 10 Pa of the vapour in 100 Pa of N2, and are forward ones alone, so less is lost where the products rejoin. Surfaces, chains and routes of several steps aren't counted, and can be far faster. Against 5 measured rates of silanes' and aluminium alkyls' eliminations at high pressure, the rates were off by a mean factor of 18.1 in ωB97M-V, 19.8 in PBE0-D3(BJ) and 86.0 in r²SCAN-D4. As free-energy barriers, in ωB97M-V, 8 differences between them of over 0.2 eV (0.68 on average) were 29% off, and 100% had the right sign. So ωB97M-V missed our pass mark (tenfold, with differences under 50% off and 85% right in sign). No transition metal's rate was checked, nor the slowing at low pressure. These rates aren't in the simulation.", "Ir(CH2CHCH2)(CO)3": {"fastest_at_400_°C": "Ir(CH2CHCH2)(CO)3 → Ir(CH2CHCH2)(CO)2 + CO", "log10 of a ceiling on the calculated channels' forward rate per second at 200, 300 and 400 °C": {"ωB97M-V": [6.3, 6.6, 6.7], "PBE0-D3(BJ)": [5.6, 6.2, 6.6], "r²SCAN-D4": [5.3, 6.1, 6.5], "ωB97M(2)": [5.9, 6.4, 6.7], "CCSD(T)": [6.3, 6.7, 6.7]}}, "O3": {"fastest_at_400_°C": "O3 → O2 + O", "log10 of a ceiling on the calculated channels' forward rate per second at 200, 300 and 400 °C": {"ωB97M-V": [0.5, 1.8, 2.7], "PBE0-D3(BJ)": [0.5, 1.8, 2.7], "r²SCAN-D4": [-1.4, 0.2, 1.4], "ωB97M(2)": [0.3, 1.6, 2.5], "CCSD(T)": [-1.6, 0.1, 1.3]}}, "H2": {"fastest_at_400_°C": "H2 → 2 H", "log10 of a ceiling on the calculated channels' forward rate per second at 200, 300 and 400 °C": {"ωB97M-V": [-39.8, -31.6, -25.8], "PBE0-D3(BJ)": [-38.0, -30.1, -24.5], "r²SCAN-D4": [-39.4, -31.3, -25.6], "ωB97M(2)": [-39.8, -31.6, -25.8], "CCSD(T)": [-40.2, -31.9, -26.1]}}}}, "simulated_growth": {"about": "Simulated every 25 °C. Growth is the metal's atoms a nm² in the last cycle, and counts from 0.15. It's unlimited, as in chemical vapour deposition, if it's over 30 or if a dose of the precursor by itself still deposits over a quarter as much after 200 to 1,900 s of it, on the shared steps, which lack any traps or routes that this cycle's add. That deposit may then still be changing, by tenfold or more. What one reactant deposits otherwise is named at about that share, and etching is a net loss of the metal. Such rates assume an endless supply of gas. Self-limited growth needn't be saturated, since the cycle may clear the residues that stop a reactant by itself. A window is where growth is self-limited, the metal's share of the deposit is within 9 at.% of the film's, the precursor doesn't go on depositing with its residues, and no foreign solid is named. One is named only if it's favoured at the end of every dose (in unlimited growth, of the precursor's), among the elements and the incomplete set of compounds, nearly all binary, that were calculated. The face also has to hold over one atom a nm² of each of its foreign elements, even if only in whole ligands, so a solid may be favoured within a window too. Of several, the one that gains most for each of its atoms is named, though another may be more stable. Where the cycles swing, and no solid passes that test in all of them, one that passes it in over half of them is named. All four functionals put every checked deposition from a halide, a carbonyl or RuO4 too far uphill, by about half of its enthalpy's mean size, so a lack of growth, or etching, may be false even where they agree.", "doubt": "As the precursor lands, a ligand already lets go of much of its hold on the metal, so its binding includes that, and its first barriers aren't those of the whole molecule. Whether a search finds such a form is partly chance, and can make similar precursors' binding differ by over 2 eV. The precursor's carbon has no sink in the model's main runs, so any that stays shuts the face, and limits the growth by assumption. A lack of deposition by the precursor alone, or a window's upper end, is therefore no sign that it's stable. In the other limit, if its carbon can also become graphite with no barrier, which may be too easy, the precursor alone first goes on depositing at 175 °C in rev-vdW-DF2. Only bare C atoms and chains become graphite, so any other fragments can jam the face, and delay that by over 100 K. IrO2 or IrO3 leaves as fast as its vapour pressure in the model allows at 325 to 650 °C in rev-vdW-DF2; 500 to 650 °C in r²SCAN+rVV10; 350 to 650 °C in optB88-vdW. That rate is an upper bound, and the pressure can be several powers of ten off, so any etching, onset or end of growth there is unsure. At 125 °C in rev-vdW-DF2; 150 °C in r²SCAN+rVV10; 150 °C in optB88-vdW the cycles don't settle, but swing, and their mean is given. Such swings need the model's uniform layer, and may not be real. Up to 400 °C the film is etched as IrO3 in only some functionals (50 to 400 °C in RPBE), so that may be their error. At 50 °C that gas's vapour pressure is about 1e-21 Pa in rev-vdW-DF2, 1e-30 Pa in r²SCAN+rVV10, 1e-22 Pa in optB88-vdW and 1e2 Pa in RPBE.", "rev-vdW-DF2": {"°C": [100, 150, 200, 250, 300, 350, 400], "Ir in a cycle": [0.89, 5.0, 4.9, 4.9, 6.7, 20, 68], "Ir from the precursor alone, with no sink for its carbon": [0, 0, 0.014, 0.17, 2.3, 17, 73], "Ir from the precursor alone, if its residues can form solids, and its carbon graphite, with no barrier": [0, 0.14, 5.9, 38, 440, 3800, 25000], "where_the_layer_swings_from_cycle_to_cycle_so_that_the_last_ones'_mean_is_given": "125 °C", "C left in broken ligands by its first dose": [15, 15, 13, 12, 12, 12, 10]}, "r²SCAN+rVV10": {"outcomes": {"50 to 300 °C": "self-limited growth", "325 to 650 °C": "unlimited growth, with solid C favoured"}, "°C": [100, 150, 200, 250, 300, 350, 400], "Ir in a cycle": [3.6, 4.7, 5.5, 4.9, 5.6, 11, 45], "Ir from the precursor alone, with no sink for its carbon": [0, 0, 0.008, 0.048, 0.66, 6.9, 44], "Ir from the precursor alone, if its residues can form solids, and its carbon graphite, with no barrier": [0, 0.038, 4.1, 18, 200, 1800, 11000], "where_the_layer_swings_from_cycle_to_cycle_so_that_the_last_ones'_mean_is_given": "150 °C", "C left in broken ligands by its first dose": [9.3, 15, 14, 13, 13, 12, 12]}, "optB88-vdW": {"outcomes": {"50 °C": "self-limited growth", "75 to 125 °C": "self-limited growth, with solid C favoured", "150 to 225 °C": "self-limited growth", "250 to 575 °C": "unlimited growth, with solid C favoured", "600 to 650 °C": "etching"}, "°C": [100, 150, 200, 250, 300, 350, 400], "Ir in a cycle": [0.79, 3.0, 4.9, 7.1, 22, 63, 170], "Ir from the precursor alone, with no sink for its carbon": [0, 0, 0.23, 3.1, 20, 63, 180], "Ir from the precursor alone, if its residues can form solids, and its carbon graphite, with no barrier": [0, 0.051, 5.2, 20, 230, 2200, 14000], "where_the_layer_swings_from_cycle_to_cycle_so_that_the_last_ones'_mean_is_given": "150 °C", "C left in broken ligands by its first dose": [15, 15, 14, 12, 12, 11, 9.3]}, "RPBE": {"outcomes": {"50 °C": "etching", "75 °C": "etching, with solid C favoured", "100 to 650 °C": "etching"}, "°C": [100, 150, 200, 250, 300, 350, 400], "Ir in a cycle": [-1500, -16000000, -15000000, -14000000, -12000000, -11000000, -10000000], "Ir from the precursor alone, with no sink for its carbon": [0, 0, 0.0063, 0.0071, 0, 0, 0], "Ir from the precursor alone, if its residues can form solids, and its carbon graphite, with no barrier": [0.029, 0.2, 6.5, 57, 630, 5000, 28000], "where_the_layer_swings_from_cycle_to_cycle_so_that_the_last_ones'_mean_is_given": "100 °C", "C left in broken ligands by its first dose": [11, 11, 9.8, 9.8, 8.2, 6.9, 7.0]}, "rev-vdW-DF2, if every adsorbate crowds every other": {"50 to 175 °C": "self-limited growth, with solid C favoured", "200 to 275 °C": "self-limited growth", "300 to 500 °C": "unlimited growth, with solid C favoured", "525 to 650 °C": "etching"}}, "one_simulated_cycle": {"about": "Cycle 3 of rev-vdW-DF2's simulation at 175 °C, on each nm². Only the largest amounts are given.", "doses": [{"dose": "Ir(CH2CHCH2)(CO)3", "gases_given_off_less_taken_up": {"CO(g)": 15, "H2(g)": 5.4, "Ir(CH2CHCH2)(CO)3(g)": -4.9, "C2H2(g)": 0.026, "CH3CHCH2(g)": 0.023}, "left_after_its_purge": {"CHCHCH*": 4.0, "C*": 0.76, "H*": 0.59, "CHC*": 0.54, "C2H2*": 0.29, "CH*": 0.054}}, {"dose": "O3", "gases_given_off_less_taken_up": {"O2(g)": 27000000, "O3(g)": -18000000, "CO2(g)": 15, "H2O(g)": 6.9}, "left_after_its_purge": {"O*": 13}}, {"dose": "H2", "gases_given_off_less_taken_up": {"H2(g)": -14, "H2O(g)": 13}, "left_after_its_purge": {"H*": 0.42}}]}, "simulated_window_up_to_400_°C": {"rev-vdW-DF2": "50 to 75 and 125 to 275 °C", "r²SCAN+rVV10": "50 to 300 °C", "optB88-vdW": "50 and 150 to 225 °C", "RPBE": "none", "agreement": "The functionals disagree on whether there is one.", "rev-vdW-DF2, if every adsorbate crowds every other": "200 to 275 °C", "rev-vdW-DF2, if the steps whose tops weren't found have no barrier": "50 to 75 and 125 to 275 °C", "what the precursor's own deposition leaves of each window if its carbon can also become graphite with no barrier": {"rev-vdW-DF2": "50 to 75 and 125 to 150 °C", "r²SCAN+rVV10": "50 to 175 °C", "optB88-vdW": "50 and 150 to 175 °C"}, "caveat": "Within rev-vdW-DF2's window, a long dose of the precursor by itself favours solid C. It might go on decomposing on that solid, which the model can't show, so a real window may end far lower.", "solids_within_a_cycle": "At 175 °C rev-vdW-DF2 favours solid C after Ir(CH2CHCH2)(CO)3, by 1.33 eV an atom; and IrO2 after O3, by 0.53 eV an atom. The model keeps such atoms on top, for another dose to remove, so a real film may be less pure, or that solid.", "self-limited growth, without the window's other conditions": {"rev-vdW-DF2": "50 to 275 °C", "r²SCAN+rVV10": "50 to 300 °C", "optB88-vdW": "50 to 225 °C", "RPBE": "none"}}}